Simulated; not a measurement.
{"formula": "Ta2Co2AlSb", "space_group": "I-42d", "property": "electronic permittivity and Born charges", "method": {"name": "HSE06 perturbation theory, with the ions held, on the structure from r²SCAN", "program": "dft", "known_error": "In our tests of HSE06 on 19 crystals without moments, the electronic permittivity was typically 2% from the measured one, and at worst 35% too low."}, "notes": ["The indices and the reflectance, at normal incidence, hold well below the gap and above the vibrations, and the polarisability is by Clausius and Mossotti's relation. A single permittivity is a mean over directions, and the single index and the reflectance follow from the mean electronic permittivity. The principal indices are listed lowest first, and the birefringence is their spread.", "Tensors have x along a and y in the plane of a and b, and a Born tensor is that of the atom at its site's listed position, with a row for each direction of the field.", "The structure's stability wasn't tested in HSE06.", "The values leave out spin–orbit coupling.", "The remaining notes are on the crystal's structure and ground state.", "r²SCAN puts the magnetic metals Cr, Fe and Co too low in energy beside many of their compounds, so one that has been made can seem unstable, most of all where that element is among its competing phases.", "In an intermetallic compound, boride, carbide or silicide of a transition metal, the gap in r²SCAN can be too wide as well as too narrow."], "caution": "Some of these results are doubtful; see the notes after them.", "values": {"electronic_permittivity": 18.3, "refractive_index": 4.28, "principal_refractive_indices": [4.274, 4.274, 4.284], "birefringence": 0.01, "reflectance_below_the_gap": 0.386, "electronic_polarisability_Å3_per_formula_unit": 20.0, "electronic_permittivity_tensor": [[18.3, 0, 0], [0, 18.3, 0], [0, 0, 18.4]], "born_charges_e": [{"site": "Ta", "mean": 4.08, "tensor": [[4.32, 0.46, 0], [0.54, 3.88, 0], [0, 0, 4.05]]}, {"site": "Co", "mean": -5.69, "tensor": [[-5.71, 0, 0], [0, -5.71, -0.01], [0, -0.26, -5.65]]}, {"site": "Al", "mean": 1.47, "tensor": [[1.52, 0.09, 0], [-0.09, 1.52, 0], [0, 0, 1.36]]}, {"site": "Sb", "mean": 1.75, "tensor": [[1.7, -0.18, 0], [0.18, 1.7, 0], [0, 0, 1.84]]}]}, "structure": {"cell": {"a": 5.818, "c": 11.63}, "sites": [["Ta", "8c", 0, 0, 0.2434], ["Co", "8d", 0.2466, 0.25, 0.125], ["Al", "4a", 0, 0, 0], ["Sb", "4b", 0, 0, 0.5]], "relaxed_in": "r²SCAN", "starting_structure": "a calculated one from the Open Quantum Materials Database"}, "ground_state": {"method": "r²SCAN", "program": "dft", "energy_above_hull_meV_per_atom": 51, "magnetic_order": "none"}, "notes_on_the_results": {"notes": ["Where the gap without exact exchange is narrow or closed, as it is here, HSE06's electronic permittivity can be far off."]}, "run_times": {"this_property": ["HSE06 single point (12 atoms, 75 k-points): 21 s on 16 vCPUs (AMD EPYC).", "HSE06 DFPT permittivity and Born charges with their ground state (12 atoms, 75 k-points, further k-points of its own for the field's response): 1.7 min on 32 vCPUs (Intel Xeon).", "Together these used 59 vCPU-minutes."]}}